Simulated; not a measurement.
{"formula": "Cs2BaOs3O12", "space_group": "R-3m", "property": "optical response and colour of a metal", "method": {"name": "r²SCAN", "program": "dft", "known_error": "In our tests on 21 metals, its reflectance near 633 nm missed the measured one by 4 percentage points in the median, but by 19 to 28 in copper, TiN and AuAl₂, and in an earlier test by 38 in VN."}, "notes": ["The spectrum is that of independent particles, without local fields or spin–orbit coupling. The free electrons' damping isn't calculated, but taken as 0.1 eV. The transitions between bands are smeared by 0.1 eV, and their lifetimes, which would smooth peaks and dips, are left out.", "A reflectance is a flat surface's at normal incidence, and the colour is that of its mirror reflection in daylight. They and ε are means over polarisations. The film is free-standing and has that mean ε, and the sunlight is AM1.5G. The sphere is far smaller than the wavelength, and a value for a range is a mean over photon energy. The dip is the lowest clear local minimum from 390 to 750 nm, and its place is only rough."], "caution": "Some of these results are doubtful; see the notes after them.", "structure": {"cell": {"a": 7.373, "c": 18.009}, "sites": [["Cs", "6c", 0, 0, 0.3973], ["Ba", "3a", 0, 0, 0], ["Os", "9d", 0.5, 0, 0.5], ["O", "18h", 0.1259, 0.8741, 0.1496], ["O", "18h", 0.1396, 0.8604, 0.7368]], "relaxed_in": "r²SCAN", "starting_structure": "a calculated one from the Alexandria database"}, "values": {"unscreened_plasma_energy_of_free_electrons_eV": null, "polarisation_of_plasmon_and_onset": "none, as they are those of the mean ε", "lowest_plasmon_eV": null, "interband_onset_eV": null, "reflectance_percent": {"450 nm": 32, "550 nm": 20, "633 nm": 14, "650 nm": 13}, "permittivity_at_633_nm": {"ε1": 5.3, "ε2": 0.24}, "dip_in_reflectance": {"wavelength_nm": 660, "reflectance_percent": 12}, "interband_ε2": {"0.5 eV": 3.3, "0.75 eV": 1.8, "1 eV": 7.0, "1.25 eV": 2.2, "1.5 eV": 1.4, "2 eV": 0.16, "3 eV": 12, "5 eV": 1.6}, "colour_CIELAB": {"L*": 52, "a*": 1, "b*": -20, "C*": 20}, "sunlight_absorbed_by_an_opaque_piece_percent": 74, "daylight_through_a_10_nm_film_percent": 86, "width_of_hyperbolic_range_eV": 0.63, "absorption_of_a_small_sphere_in_water_um2_per_um3": {"400 to 700 nm": 4.3, "700 to 1350 nm": 9.7}, "mean_interband_ε2_from_800_to_2500_nm": 3.1}, "ground_state": {"method": "r²SCAN", "program": "dft", "energy_above_hull_meV_per_atom": 21, "magnetic_order": "none"}, "notes_on_the_results": {"notes": ["In this method it is a semimetal, whose few free carriers depend on how the Fermi level is smeared. Their plasma energy comes out about 1.1 eV (1.4 across c and 0.2 along c), which is too rough to count as a value, and the plasmon gets none either.", "Up to 8 eV, the mean ε₂ of the transitions between bands has local peaks of 7.6 at 1.0 eV, 2.0 at 1.6 eV, 12 at 3.1 eV and 3.4 at 5.8 eV. It is already over 1 at 0.3 eV, the lowest energy that is looked at, so no onset is given. But it falls under 1 higher up. Counting only energies below 5 eV, it stays there longest from 1.80 eV, and that stretch ends at 2.55 eV.", "At 633 nm, by axis, ε is 3.0 + 0.36i across c and 9.8 + 0.01i along c. Depending on the polarisation, it reflects 7% across c and 27% along c, a contrast of 19 points by the unrounded values.", "Between 0.5 and 5 eV, a small sphere of it in water absorbs with its most prominent peak at 1.26 eV, where its cross-section for each volume is 26 μm² per μm³ and ε is −2.3 + 3.0i for the polarisation that absorbs most. By 5 eV that cross-section has risen further, to 91. The sphere's plasmon needs ε₁ near −3.5 and a small ε₂.", "From 4.61 eV to 5.24 eV the crystal is hyperbolic: ε₁ is negative for one polarisation and positive for another, and in both larger in size than ε₂. The loss matters least at 5.04 eV, where ε is 3.4 + 1.4i across c and −3.7 + 1.8i along c. Its lower end is set by the negative ε₁, and just beyond it ε is −9.4 + 9.6i along c. Its upper end is set by the negative ε₁, and just beyond it ε is −1.8 + 1.8i along c. The next widest such range is from 0.32 to 0.69 eV.", "The remaining notes are on the crystal's structure and ground state.", "The ground state's bands, in r²SCAN, touch or overlap only slightly, and that functional can close a real gap."]}, "run_times": {"this_property": ["r²SCAN single point with independent-particle optics (18 atoms, 6×6×6 k-mesh, 180 bands, k·p interpolation between the k-points): 1.8 min on 4 vCPUs (Intel Xeon)."]}}